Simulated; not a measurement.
{"film": "amorphous In–Ga–Zn oxide (In:Ga:Zn = 3:2:1)", "defect": "one added H", "method": "Plane-wave PAW DFT in VASP 6.6.1, with the potentials In_d, Ga_d_GW, Zn, O and H, at 450 eV, in a periodic amorphous cell of about 72 metal atoms, made self-consistent at the one k-point (¼, ¼, ¼). Each run begins with a rough one in PBEsol, which in a charged cell gives a BRMIX warning, as it starts from neutral atoms. Every run is a single point at a structure that r²SCAN relaxed in our DFT code, in a cell that a learned potential had quenched. A defect's structure is a minimum from a search about one site. It needn't be the lowest there, nor its charge the stable one. The cell has one defect for about 100 O, and a uniform background cancels any charge. Its O are matched to the perfect film's by the least movement, which also names any vacant site, and a distance from the defect is from the nearest of that site and its H. r²SCAN and LAK are meta-GGAs, and HSE06 is a screened hybrid. A shift is a core electron's binding energy, as XPS sees it, less its element's mean in the perfect cell. An initial-state shift has no hole, and is that of the depth of r²SCAN's 1s level, for the metals too. A shift with the hole comes from the cost in total energy of taking an electron from one atom's O 1s, In 3d, Ga 2p or Zn 2p shell and out of the cell, while the valence electrons relax, without spin, and the atoms and the other core electrons are held. That cost less the 1s level's depth is set against its mean over eight O, or two atoms of that metal, drawn at random from the perfect cell, and the difference is added to the initial-state shift. A defect's cell is aligned with the perfect one on the levels of the half of the atoms that lie furthest from the defect. The atoms described are any hydroxyl's O, the nearest metal to any H on metal and, where electrons are trapped, the nearby metal or pair of metals whose spheres gain most s electrons in r²SCAN. Beside an H, those must also match the metals that hold the electrons in our DFT code. If that leaves no O or no metal, the most changed one is added, which is that within 4 Å whose 1s level the defect moves most, up or down. In, Ga and Zn count as bonded to O within 2.65, 2.35 and 2.5 Å, and to H within 2.45, 2.2 and 2.25, and H to O within 1.3.", "film's_making": "The film is modelled by 8 cubic, periodic and stoichiometric cells of 174 atoms, with no surface and no hydrogen of their own. A learned potential cooled each from a melt, at 10 K/ps from 1,900 to 700 K, at no pressure. r²SCAN relaxed the cells to zero pressure, though a cube keeps a shear stress of about 1 GPa, and aged them: it put a vacancy (neutral, and +2) or a proton at each O, or a hydride beside each metal atom, relaxed, undid that and relaxed again, and kept any form that was over 0.04 eV lower with no O–O or metal–metal bond. A wider search can still find lower ones. A sputtered or ALD film isn't made so, and its structure may differ.", "known_errors": "An initial-state shift can have the wrong sign beside a defect: in our first 450 or so defects, r²SCAN's hole added 0.4 to 1.0 eV at a hydroxyl, and took 0.3 to 1.0 eV from a metal with trapped electrons, 0.2 ± 0.1 from a hydride's metal and 0.1 ± 0.2 from an O beside a vacancy. Beside a charged defect that was alone, with no free carriers, the shifts would be roughly 0.2 eV higher for each positive charge and lower for each negative one, which can be 100% of them, and that isn't added. The few drawn atoms leave the zero of the shifts with a hole unsure by about 0.04 eV, or 8% of a shift of 0.5 eV. In five defects' cells, a cutoff of 600 eV or four k-points moved r²SCAN's shifts by at most 0.01 eV, or 2% of their mean size. Between gases, such shifts were within about 5% of those of PySCF with all electrons, though each metal had only two or three gases. No larger cell was tried, and no second code has repeated a film.", "lab_check": "Against hydroxyls' measured O 1s shifts in eight crystalline hydroxides and oxyhydroxides, r²SCAN's were 14% (0.16 eV) off on average, mostly too small, which passes our bar of 25%. LAK's and HSE06's were 12% off. In amorphous InGaZnO₄, ZnGa₂O₄ and ZnAl₂O₄, seven separations of O 1s from a metal's line, less the same in that metal's own oxide, were 92% (0.23 eV) off in r²SCAN, which misses that bar, though the sources themselves scatter by 0.1 to 0.3 eV. The shifts of metal–metal bonds in GaSe and InSe had the right sign and were 33% too small, but are too few for a test. No shift at a vacancy or a hydride was checked.", "series": "XPS shifts: added H atoms in amorphous In–Ga–Zn oxide (In:Ga:Zn = 3:2:1)", "cell": {"name": "cell 5, site 109", "atoms_with_no_defect": "In36 Ga24 Zn12 O102", "side_Å": 12.98, "film's_density_g/cm³": 6.15}, "charge": "+1", "hydrogen_is": "a hydroxyl", "atoms_within_4_Å_of_the_defect_or_described_below,_by_their_numbers_in_this_cell,_xyz_in_Å": "H 174: 0.00 0.00 0.00; O 124: -0.81 0.47 0.35; O 74: 1.34 -0.53 -0.92; In 26: -1.30 1.26 -1.65; In 7: -0.10 1.20 2.30; O 166: 0.65 2.16 -1.49; O 152: 0.20 -0.85 2.79; O 159: -1.40 -0.59 -2.52; Ga 45: 2.24 0.89 -1.85; In 11: 0.49 -1.51 -2.68; O 109: 1.43 2.53 1.54; In 13: -1.89 -1.34 2.36; O 158: -0.65 -2.97 -1.41; Ga 39: 0.87 3.31 -0.07; Zn 69: 0.09 -3.41 0.44; Zn 66: 1.95 -1.70 2.31; In 29: 2.90 -1.95 -0.68; O 138: 1.88 -2.96 0.91; O 141: -2.16 0.72 2.88; O 130: 1.24 0.46 -3.44; O 86: -3.36 -1.77 -0.45; O 128: -1.52 -3.25 1.53; O 102: 3.50 1.76 -0.70", "atoms": [{"line": "O 1s of atom 124", "is": "a hydroxyl's O", "neighbours_(and_how_many_O_each_metal_has)": "In at 2.20 Å (6 O), In at 2.21 Å (5 O); H at 1.002 Å", "from_the_defect_Å": 1.0, "in_the_perfect_film": "In at 2.05 Å (4 O), In at 2.11 Å (6 O), In at 2.28 Å (6 O)", "moved_from_there_Å": 0.79, "initial-state_shift_in_r²SCAN_eV": 0.5, "of_which_the_change_from_the_perfect_film_eV": 0.45, "shift_with_the_hole_eV": {"r²SCAN": 0.9, "LAK": 1.04, "HSE06": 0.92}}, {"line": "In 3d of atom 13", "is": "the most changed metal within 4 Å", "neighbours": "O at 2.12, 2.12, 2.14, 2.18 and 2.19 Å; nearest metal In at 3.10 Å", "from_the_defect_Å": 3.3, "in_the_perfect_film": "O at 2.11, 2.16, 2.20, 2.26, 2.27 and 2.28 Å; nearest metal In at 3.00 Å", "moved_from_there_Å": 0.16, "initial-state_shift_in_r²SCAN_eV": 0.26, "of_which_the_change_from_the_perfect_film_eV": 0.14, "shift_with_the_hole_eV": {"r²SCAN": 0.28, "LAK": 0.29, "HSE06": 0.31}}], "other_atoms_within_4_Å": {"columns": "the atom (and its neighbours), its distance from the defect in Å, its initial-state shift in r²SCAN, and the change in that from the perfect film, in eV", "rows": ["O 74 (In2Ga) 1.71 -0.44 0.20", "In 26 (5 O, was 4 O) 2.45 0.47 0.04", "In 7 (6 O) 2.60 0.05 -0.05", "O 166 (In2Ga2) 2.71 0.37 -0.16", "O 152 (In3Zn) 2.92 0.29 0.04", "O 159 (In3) 2.94 0.13 0.08", "Ga 45 (6 O) 3.04 -0.08 0.04", "In 11 (6 O) 3.12 -0.26 0.07", "O 109 (InGa2Zn) 3.29 0.23 -0.09", "O 158 (In2GaZn) 3.35 0.14 0.02", "Ga 39 (4 O) 3.43 0.09 -0.06", "Zn 69 (4 O) 3.44 0.19 0.02", "Zn 66 (4 O) 3.47 0.03 0.01", "In 29 (6 O) 3.56 -0.58 0.04", "O 138 (In2Zn2) 3.62 -0.06 0.04", "O 141 (In2Ga, was In2GaZn) 3.67 -0.01 0.18", "O 130 (In3Ga) 3.69 -0.24 -0.01", "O 86 (InGaZn) 3.82 0.02 0.02", "O 128 (InGaZn) 3.90 0.46 0.17", "O 102 (In2GaZn) 3.98 -0.07 0.01"]}, "initial-state_shifts_in_r²SCAN_of_the_cell's_101_O_other_than_a_hydroxyl's": {"mean_change_from_the_perfect_film_of_the_12_within_4_Å_eV": 0.04, "greatest_eV": {"here": 0.76, "at_the_same_sites_in_the_perfect_film": 0.63}, "number_over_+0.8_eV": {"here": 0, "at_the_same_sites_in_the_perfect_film": 0}}, "rough_addition_to_the_shifts_beside_the_defect_if_it_were_alone,_with_no_background_or_free_carriers,_as_a_point_charge_in_the_film's_calculated_static_permittivity_eV": 0.18, "mean_seconds_for_one_hole_on_16_vCPUs,_with_the_last_two_starting_from_r²SCAN's_orbitals": {"the start in PBEsol": 298, "r²SCAN": 544, "LAK": 586, "HSE06": 2707}, "run_times": ["r²SCAN ground state, with core levels and field gradients, in VASP, 2 runs (174 to 175 atoms): 596 to 797 s each on 16 vCPUs (Intel Xeon).", "single points with a core hole in r²SCAN, then LAK, then HSE06, in VASP, 2 runs (175 atoms): 3,727 to 4,549 s each on 16 vCPUs (Intel Xeon).", "LAK ground state, with core levels and field gradients, in VASP (175 atoms): 1,257 s on 16 vCPUs (AMD EPYC).", "HSE06 ground state, with core levels and field gradients, in VASP (175 atoms): 3,388 s on 16 vCPUs (AMD EPYC)."]}